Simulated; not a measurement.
{"formula": "ReB2", "space_group": "P6_3/mmc", "property": "sound speeds, the Debye temperature, and rough estimates of the thermal conductivity", "method": {"name": "Christoffel's equation for sound, starting from the crystal as relaxed in MS2", "program": "VASP 6.6.1", "run_in": "MS2", "by_quantity": ["Debye temperature, longitudinal speed of sound, transverse speed of sound: MS2, from the elastic constants"], "in_general": "The elastic constants, from strained cells in the ground state's own method, give the speeds and the Debye temperature. Cahill's model gives the conductivity of a glass, and Slack's formula a rough one for the crystal, with no scattering calculated and the anharmonicity guessed from Poisson's ratio. In our test on 51 measured crystals, with r²SCAN's elastic constants, Slack's was typically off by a factor of 2.6, either way. The ground state's own program gives the stresses. Our own scripts fit the elastic constants to them, and apply the published formulas."}, "structure": {"cell": {"a": 2.882, "c": 7.48}, "sites": [["Re", "2c", "1/3", "2/3", 0.25], ["B", "4f", "1/3", "2/3", 0.5462]], "relaxed_in": "MS2", "starting_structure": "a measured one from the Crystallography Open Database"}, "values": {"longitudinal_sound_speed_of_a_polycrystal_in_km/s": 7.65, "shear_sound_speed_of_a_polycrystal_in_km/s": 4.77, "Debye_mean_of_the_sound_speeds_in_km/s": 5.22, "highest_sound_speed_in_any_direction_in_km/s": 9.17, "lowest_sound_speed_in_any_direction_in_km/s": 4.47, "acoustic_impedance_of_a_polycrystal_in_MRayl": 98.1, "Debye_temperature_from_the_elastic_constants_in_K": 748, "least_lattice_thermal_conductivity_at_300_K_by_Cahill's_model_in_W/(m_K)": 1.61, "lattice_thermal_conductivity_at_300_K_by_Slack's_formula_in_W/(m_K)": null}, "notes_on_the_results": {"notes": ["Sound, from the elastic constants by VASP's MS2: in a polycrystal 7.65 km/s lengthwise and 4.77 in shear, from a bulk modulus of 361 GPa, a shear modulus of 292 GPa and a density of 12.83 g/cm³. Its acoustic impedance is 98.1 MRayl.", "The three waves' speeds in km/s are 7.31, 4.66 and 4.47 along a; 9.17, 4.66 and 4.66 along c. Over all directions they range from 4.47 to 9.17.", "Debye temperature: 748 K, from a mean speed of 5.22 km/s, which is over the single crystal's directions and weights the slowest waves most.", "Cahill's model gives 1.61 W/(m K) at 300 K for the conductivity that its lattice would have as a glass, which is roughly the least that it could have.", "In MS2 it is a metal, whose electrons carry and scatter heat, so Slack's estimate is left out."]}, "run_times": {"this_calculation": ["The learned potential PET-OMat, finite-difference Hessian to precondition DFT's relaxation, 4 runs (6 atoms): 8 to 9 s each on 4 vCPUs (AMD EPYC), summing to 33 s.", "VASP, MS2 relaxation in a fixed cell for the elastic constants, 2 runs (6 atoms, 4,761 k-points, 2 steps): 81 to 93 s each on 16 vCPUs (Intel Xeon).", "VASP, MS2 relaxation in a fixed cell for the elastic constants, 2 runs (6 atoms, 4,761 k-points): 6.8 min (3 steps) and 7.8 min (4 steps) on 32 vCPUs.", "Together these used 8.6 vCPU-hours."]}}